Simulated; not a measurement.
{"formula": "AgGeSbO5", "space_group": "C2/c", "property": "Seebeck coefficient against doping and temperature", "of": {"carriers": "electrons"}, "method": {"name": "Boltzmann equation at a constant relaxation time, on r²SCAN's bands with spin–orbit coupling", "program": "The DFT code and BoltzTraP2 26.3.1", "known_error": "In our tests on 18 doped crystals with gaps under 1 eV in r²SCAN, it missed 76 measured coefficients by 24 μV/K in the median, and nine in ten by under 100."}, "notes": ["BoltzTraP2 interpolated the bands from 215 k-points that symmetry leaves distinct, and misses further points near the edges by about 2 meV.", "Each mass is that of one parabolic band with as many electrons and the same conductivity or Seebeck coefficient. Those are of the electrons alone, and count the undoped crystal's own among them.", "The values without an axis are for grains of all orientations side by side. In so low a symmetry the axes are the conductivity's principal ones, which are found anew at each doping and temperature.", "While one sign of carrier conducts, the coefficient depends on how the relaxation time changes with energy, and not on its length. The second set of values has scattering in proportion to the density of states, which in doped crystals missed measurements by more, nearly always falling short, and sometimes had the wrong sign.", "The highest power factor is sought among the dopings of 10¹⁷ to 10²¹ per cm³ that give the coefficient the carriers' own sign, and leave the Fermi level within 0.5 eV of the gap.", "Doping only moves the Fermi level in the static crystal's bands, which is crude at 10²¹ per cm³. Phonon drag and polarons are left out, and whether the crystal can be so doped or so heated isn't calculated.", "The remaining notes are on the crystal's structure and ground state.", "r²SCAN puts Cu's and Ag's filled d levels too high, so such a compound's gap is typically 0.8 to 1.5 eV too narrow, and can close."], "caution": "Some of these results are doubtful; see the notes after them.", "values": {"net_doping_per_cm3": [1e+18, 1e+19, 1e+20, 1e+21], "seebeck_coefficient_microvolt_per_K": {"300 K": [-346, -162, -45, null], "600 K": [-435, -242, -86, null], "900 K": [-418, -292, -122, null]}, "seebeck_coefficient_with_scattering_by_density_of_states_microvolt_per_K": {"300 K": [-297, -123, -26, null], "600 K": [-386, -196, -54, null], "900 K": [-381, -243, -81, null]}, "seebeck_coefficient_by_axis_microvolt_per_K": {"best conducting": {"300 K": [-345, -161, -44, null], "600 K": [-434, -242, -86, null], "900 K": [-423, -291, -121, null]}, "second": {"300 K": [-345, -162, -45, null], "600 K": [-435, -242, -86, null], "900 K": [-406, -291, -122, null]}, "third": {"300 K": [-346, -162, -46, null], "600 K": [-436, -244, -88, null], "900 K": [-425, -294, -123, null]}}, "conductivity_over_relaxation_time_1e18_per_ohm_m_s": {"300 K": [0.088, 0.87, 8.0, null], "600 K": [0.085, 0.84, 7.9, null], "900 K": [0.16, 0.83, 7.7, null]}, "conductivity_over_relaxation_time_by_axis_1e18_per_ohm_m_s": {"best conducting": {"300 K": [0.095, 0.94, 8.6, null], "600 K": [0.092, 0.91, 8.4, null], "900 K": [0.17, 0.89, 8.2, null]}, "second": {"300 K": [0.089, 0.88, 8.1, null], "600 K": [0.086, 0.85, 7.9, null], "900 K": [0.16, 0.84, 7.8, null]}, "third": {"300 K": [0.08, 0.79, 7.4, null], "600 K": [0.078, 0.77, 7.3, null], "900 K": [0.15, 0.77, 7.2, null]}}, "undoped_seebeck_coefficient_microvolt_per_K": {"600 K": -646, "900 K": -434}, "undoped_seebeck_coefficient_with_scattering_by_density_of_states_microvolt_per_K": {"600 K": -644, "900 K": -411}, "undoped_seebeck_coefficient_by_axis_microvolt_per_K": {"best conducting": {"600 K": -660, "900 K": -446}, "second": {"600 K": -608, "900 K": -406}, "third": {"600 K": -671, "900 K": -451}}, "undoped_conductivity_over_relaxation_time_1e18_per_ohm_m_s": {"600 K": 0.0043, "900 K": 0.11}, "undoped_conductivity_over_relaxation_time_by_axis_1e18_per_ohm_m_s": {"best conducting": {"600 K": 0.0046, "900 K": 0.12}, "second": {"600 K": 0.0044, "900 K": 0.12}, "third": {"600 K": 0.0039, "900 K": 0.1}}, "undoped_carriers_of_each_sign_per_cm3": {"600 K": 4.9e+16, "900 K": 1.4e+18}, "fermi_level_above_the_conduction_band_bottom_eV": {"300 K": [-0.04, 0.04, 0.24, null], "600 K": [-0.13, 0.0, 0.23, null], "900 K": [-0.19, -0.06, 0.21, null]}, "conductivity_mass_in_electron_masses": {"300 K": [0.32, 0.32, 0.35, null], "600 K": [0.33, 0.33, 0.36, null], "900 K": [0.34, 0.34, 0.36, null]}, "seebeck_mass_in_electron_masses": {"300 K": [0.31, 0.32, 0.32, null], "600 K": [0.32, 0.32, 0.33, null], "900 K": [0.32, 0.32, 0.33, null]}, "highest_power_factor_over_relaxation_time_1e10_W_per_m_K2_s": {"300 K": 2.3, "600 K": 6.4, "900 K": 12}, "doping_at_that_power_factor_per_cm3": {"300 K": 2e+19, "600 K": 4e+19, "900 K": 8e+19}, "seebeck_coefficient_at_that_power_factor_microvolt_per_K": {"300 K": -130, "600 K": -135, "900 K": -134}, "gap_of_these_bands_eV": 0.84}, "structure": {"cell": {"a": 6.84, "b": 8.999, "c": 7.301, "beta": 115.1}, "sites": [["Ag", "4e", 0, 0.3361, 0.25], ["Ge", "4e", 0, 0.6876, 0.25], ["Sb", "4a", 0, 0, 0], ["O", "4e", 0, 0.0754, 0.25], ["O", "8f", 0.1061, 0.2003, 0.6164], ["O", "8f", 0.1964, 0.4319, 0.9195]], "relaxed_in": "r²SCAN", "starting_structure": "a calculated one from the Alexandria database"}, "ground_state": {"method": "r²SCAN", "program": "dft", "energy_above_hull_meV_per_atom": 17, "magnetic_order": "none"}, "notes_on_the_results": {"notes": ["The undoped crystal's own electrons and holes change the coefficient by 10 μV/K or more up to 10¹⁸ per cm³ at 900 K, and the second set's often at heavier doping and lower temperature too. Those values hang on the gap, and on giving electrons and holes the same relaxation time. r²SCAN usually makes a gap too narrow. HSE06 gives these bands a gap of 2.05 eV.", "The bands have a gap of 0.84 eV, against a gap of 0.89 eV without spin–orbit coupling.", "Within 0.3 eV of their bottom, the conduction bands have minima at Γ (one valley).", "The undoped values hang on the gap, and the coefficient above all on the assumption that electrons and holes have the same relaxation time. At 600 K they hold only for a perfect crystal, since a real one's defects can outnumber so few carriers. At 600 K the coefficient can be tens of μV/K off, since the sums count no state over 18 kT from the Fermi level. At 300 K the gap is too wide for the sums to give them.", "A null Seebeck coefficient at one doping is where the Fermi level would lie over 0.5 eV beyond the gap, which wasn't calculated."]}, "run_times": {"this_property": ["r²SCAN+SOC single point with band energies, 3 runs (16 atoms, 100 k-points): from 16 s (bands at 60 k-points) to 57 s (bands at 149 k-points) on 16 vCPUs, summing to 1.8 min.", "BoltzTraP2, band interpolation and Boltzmann transport (16 atoms, 9 bands, 215 irreducible k-points): 5 s on 4 vCPUs (Intel Xeon).", "BoltzTraP2, band interpolation and search for valleys (16 atoms, 9 bands, 215 irreducible k-points): 2 s on 4 vCPUs (Intel Xeon).", "Together these used 29 vCPU-minutes."]}}